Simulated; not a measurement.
{"conductor": "TiSi2 (C54)", "space_group": "Fddd", "boundary": "(011) twin boundary", "disorientation_deg": 88, "guest": "Sn in place of Ti", "series": ["The resistance that guests add to the (011) twin boundary of TiSi2 (C54)", "The resistance that Sn adds to conductors' grain boundaries"], "method": "Landauer transmission at zero bias between two semi-infinite perfect crystals, from plane-wave PAW DFT in our DFT code, in r²SCAN, PBEsol and LAK (the meta-GGA of Lebeda, Aschebrock and Kümmel), all on one structure. The junction's potential comes from a slab of 98 atoms, with about 15 Å or more of each crystal, k-points that span 38 Å or more, a Gaussian smearing of 0.1 eV and no search for lower electronic states. Each crystal's potential comes from a bulk run of its own. The plane waves fade out smoothly around 360 eV in r²SCAN, 330 eV in PBEsol and 570 eV in LAK. The conductance per area, G, is averaged over the electrons' energies at 300 K, with the atoms at rest, and is summed over 1,350 inequivalent k-points in r²SCAN, which the program refined. With G₁ and G₂ the perfect crystals' ballistic conductances, the specific resistance is 1/G − (1/G₁ + 1/G₂)/2, a formula that takes the arriving electrons' directions to be randomised. 1 fΩ m² is 10⁻¹⁵ Ω m². Those sizes and methods are of the cell with 3.53 guests per nm². The clean boundary has the same cutoffs, in its own repeat.", "structure_found_by": "The clean boundary is flat, ordered and at 0 K. 1,394 trials on interatomic potentials, ranked by the learned potential PET-MAD, proposed its forms, at the crystal's own composition. r²SCAN relaxed the best in a periodic bicrystal, whose boundaries are about 12 Å apart, and this is the lowest that ended soundly, or the simplest that ties with it. It was then set between two perfect crystals at r²SCAN's lattice, which were held at the offset of that bicrystal's grains, and r²SCAN relaxed the 19 Å between them again, in a slab with about 7 Å or more of each. At 0.88 guests per nm², a learned potential proposed the guest's sites, r²SCAN relaxed 2 of them, and the lowest sound one was taken. Each denser cell starts from that site in a smaller repeat, with no new search, so it needn't be the lowest form at its coverage, and whether it would form wasn't calculated. Every cell was relaxed as a bicrystal with guests at one of its two boundaries, whose grains could part and slide, and then between perfect crystals as the clean one was. The guests are an ordered array, and not a random one. The dilute guest had no moment over 0.1 μB, so no cell has spin.", "tests": "On 15 ordered grain boundaries in 11 conductors, 25 Å of each crystal in the slab changed the resistance by at most 0.5%. Relaxing a region about 10 Å thicker around each of those boundaries changed its resistance by at most 2%. As a second code, SIESTA with TBtrans repeated 200 of our smaller ordered boundaries in PBEsol, on the same structures and by the same formula. Of those, 95 had a guest, and 183 were drawn at random. It gave no result on 2 more. Our DFT code's whole resistance differed from SIESTA's by a median 1.3%, and by at most 20%. In seven null tests, in which the guest was the host's own atom in a shaken supercell, the resistance came within 1.5% of the clean boundary's, and our margin for a real change is twice that. Without the refined run, what the guests add in the main method moved by a median 0.2% of the clean boundary's resistance, and by at most 3%, in 51 cells of 19 cases. A null test at copper's coherent twin was then 3.6% off, so without that run the margin is 7% at a boundary that reflects under a tenth.", "lab_check": "We found no usable measurement of what a known amount of an impurity adds to a boundary's resistance. On elemental metals' clean boundaries this method missed its lab check, as in earlier studies, since real polycrystals resisted up to several times as much.", "the_dilute_site": {"about": "In r²SCAN, PBEsol and RPBE, on r²SCAN's structures, scaled to each method's lattice, at a fixed length and at 0 K. A negative energy favours the boundary over the guest's lowest such site in the bulk. That form was also relaxed in a larger cell, of 384 sites, and these energies count from there. In 20 tests, twice the area moved such an energy by about 0.04 eV on average (3 to 6% of the mean size), and by 0.2 eV at most. The lab check above isn't of these energies.", "sort": "in place of Ti", "distance_from_the_boundary's_plane_A": 0.0}, "by_coverage": [{"guests_per_nm2": 0.88, "guests'_spacing_along_their_rows_and_between_those_A": [11.2, 10.1], "doubts": ["Some of these results are doubtful; see the notes after them."], "results": {"r²SCAN": {"specific_resistance_fOhm_m2": 1.22, "conductance_per_fOhm_m2": 0.3508, "perfect_crystal's_ballistic_conductance_per_fOhm_m2": 0.612, "percent_of_channels_reflected": 42.7, "program's_estimate_of_the_k_sum's_error_in_the_conductance_percent": 0.8}, "PBEsol": {"specific_resistance_fOhm_m2": 1.19, "conductance_per_fOhm_m2": 0.3536, "perfect_crystal's_ballistic_conductance_per_fOhm_m2": 0.612, "percent_of_channels_reflected": 42.2, "program's_estimate_of_the_k_sum's_error_in_the_conductance_percent": 0.8}, "LAK": {"specific_resistance_fOhm_m2": 1.19, "conductance_per_fOhm_m2": 0.355, "perfect_crystal's_ballistic_conductance_per_fOhm_m2": 0.615, "percent_of_channels_reflected": 42.3, "program's_estimate_of_the_k_sum's_error_in_the_conductance_percent": 0.8}}, "clean_boundary's_specific_resistance_fOhm_m2": {"r²SCAN": 0.827, "PBEsol": 0.783, "LAK": 0.814}, "added_resistance_fOhm_m2": {"r²SCAN": 0.389, "PBEsol": 0.409, "LAK": 0.377}, "added_as_percent_of_the_clean": {"r²SCAN": 47, "PBEsol": 52, "LAK": 46}, "agreement": "All 3 methods with a value have it raise the resistance, by 46% to 52%.", "in_r²SCAN": {"guest's_neighbours_within_1.25_times_its_shortest_bonds_A": {"Si": [2.79, 2.79, 2.86, 2.86, 2.87, 2.87, 2.95, 2.95, 3.0, 3.0], "Ti": [2.94, 3.23, 3.23]}, "widening_over_the_clean_boundary_A": 0.04, "grains'_slide_from_the_start_A": 0.0, "largest_change_in_a_distance_under_3.5_A_from_the_start_A": 0.01, "guest's_Bader_charge_e": 0.28}, "notes_on_the_results": {"doubts": ["In r²SCAN and PBEsol and LAK this cell or the clean one lacks the second, refined self-consistent run, so their difference is less sure."]}}, {"guests_per_nm2": 3.53, "guests'_spacing_along_their_rows_and_between_those_A": [4.8, 5.9], "doubts": ["Some of these results are doubtful; see the notes after them."], "results": {"r²SCAN": {"specific_resistance_fOhm_m2": 2.12, "conductance_per_fOhm_m2": 0.2661, "perfect_crystal's_ballistic_conductance_per_fOhm_m2": 0.611, "percent_of_channels_reflected": 56.5, "program's_estimate_of_the_k_sum's_error_in_the_conductance_percent": 0.7}, "PBEsol": {"specific_resistance_fOhm_m2": 2.04, "conductance_per_fOhm_m2": 0.2717, "perfect_crystal's_ballistic_conductance_per_fOhm_m2": 0.611, "percent_of_channels_reflected": 55.5, "program's_estimate_of_the_k_sum's_error_in_the_conductance_percent": 0.7}, "LAK": {"specific_resistance_fOhm_m2": 2.15, "conductance_per_fOhm_m2": 0.2647, "perfect_crystal's_ballistic_conductance_per_fOhm_m2": 0.615, "percent_of_channels_reflected": 57.0, "program's_estimate_of_the_k_sum's_error_in_the_conductance_percent": 0.7}}, "clean_boundary's_specific_resistance_fOhm_m2": {"r²SCAN": 0.827, "PBEsol": 0.783, "LAK": 0.814}, "added_resistance_fOhm_m2": {"r²SCAN": 1.29, "PBEsol": 1.26, "LAK": 1.34}, "added_as_percent_of_the_clean": {"r²SCAN": 157, "PBEsol": 161, "LAK": 164}, "agreement": "All 3 methods with a value have it raise the resistance, by 157% to 164%.", "in_r²SCAN": {"guest's_neighbours_within_1.25_times_its_shortest_bonds_A": {"Si": [2.82, 2.82, 2.85, 2.85, 2.86, 2.86, 2.87, 2.87, 2.91, 2.91], "Ti": [3.07, 3.27, 3.27, 3.45]}, "widening_over_the_clean_boundary_A": 0.22, "grains'_slide_from_the_start_A": 0.0, "largest_change_in_a_distance_under_3.5_A_from_the_start_A": 0.14, "guest's_Bader_charge_e": 0.35}, "notes_on_the_results": {"doubts": ["In r²SCAN and PBEsol and LAK this cell or the clean one lacks the second, refined self-consistent run, so their difference is less sure."]}}], "the_boundary": {"about": "In r²SCAN, for the clean boundary in the periodic bicrystal. A bond joins unlike atoms within 3.47 Å. An atom is disturbed if its neighbours lie, as a root mean square, over a tenth of the shortest bond from their places in either grain.", "lattice_constants_A": [4.779, 8.228, 8.521], "energy_J_m2": 0.273, "excess_volume_A3_per_A2": 0.12, "repeat's_area_A2": 28.3, "the_boundary's_plane_is": "a mirror", "disturbed_atoms_per_nm2": 35.3, "net_bonds_missing_per_nm2": 0.0, "shortest_distances_A": {"bicrystal": {"Si–Si": 2.31, "Si–Ti": 2.48, "Ti–Ti": 3.18}, "bulk": {"Si–Si": 2.52, "Si–Ti": 2.55, "Ti–Ti": 3.19}}}, "structure_at_3.53_guests_per_nm2": {"guest's_place_among_the_atoms_between_counted_from_0": 19, "repeat_in_the_plane_A": [[4.7789, 0.0, 0.0], [0.0, 5.9227, 0.0]], "lower_crystal": {"fills_the_heights_below_A": 2.528, "vectors_A": [[-4.7789, 0.0, 0.0], [0.0, -5.9227, 0.0], [2.3894, 2.8576, 2.9596]], "atoms_A": [["Ti", 4.193, 1.477, 5.969], ["Ti", 2.998, 1.581, 3.009], ["Si", 1.804, 0.756, -0.912], ["Si", 1.804, 2.614, 1.012], ["Si", 2.998, -0.348, 1.012], ["Si", 2.998, 3.51, 5.007]]}, "atoms_between_A": [["Ti", 1.802, 4.543, 3.012], ["Ti", 3.0, 1.58, 3.011], ["Si", 4.194, 5.469, 3.971], ["Si", 0.607, 2.511, 3.97], ["Si", 3.003, 3.508, 5.003], ["Si", 1.794, 0.549, 4.999], ["Ti", 0.614, 4.435, 5.968], ["Ti", 4.193, 1.478, 5.969], ["Si", 2.998, 5.359, 6.906], ["Si", 1.811, 2.39, 6.93], ["Si", 4.185, 3.395, 7.945], ["Si", 0.619, 0.455, 7.956], ["Ti", 1.799, 4.309, 8.91], ["Ti", 2.979, 1.37, 8.982], ["Si", 4.201, 5.124, 9.764], ["Si", 0.591, 2.299, 9.904], ["Si", 1.669, 0.16, 10.748], ["Si", 2.992, 3.369, 10.898], ["Ti", 0.602, 4.153, 12.057], ["Sn", 4.027, 0.981, 12.057], ["Si", 2.993, 3.368, 13.217], ["Si", 1.669, 0.159, 13.366], ["Si", 0.59, 2.299, 14.209], ["Si", 4.201, 5.123, 14.35], ["Ti", 2.979, 1.369, 15.132], ["Ti", 1.798, 4.308, 15.204], ["Si", 0.619, 0.454, 16.158], ["Si", 4.184, 3.394, 16.169], ["Si", 1.81, 2.389, 17.184], ["Si", 2.998, 5.358, 17.208], ["Ti", 4.193, 1.478, 18.145], ["Ti", 0.613, 4.435, 18.146], ["Si", 3.002, 3.508, 19.111], ["Si", 1.794, 0.549, 19.115], ["Si", 4.194, 5.469, 20.143], ["Si", 0.606, 2.51, 20.144], ["Ti", 2.999, 1.58, 21.103], ["Ti", 1.801, 4.542, 21.102]], "upper_crystal": {"fills_the_heights_above_A": 21.586, "vectors_A": [[4.7789, 0.0, 0.0], [0.0, 5.9227, 0.0], [-2.3894, -2.8576, 2.9596]], "atoms_A": [["Ti", 0.609, 4.438, 18.145], ["Ti", 1.803, 4.335, 15.186], ["Si", 2.998, 5.16, 11.264], ["Si", 2.998, 3.302, 13.188], ["Si", 1.803, 6.263, 13.188], ["Si", 1.803, 2.406, 17.183]]}}, "run_times": ["r²SCAN relaxation between two leads, in our DFT code (66 atoms): 9 s on one H200.", "r²SCAN relaxation of a bicrystal and its third vector, in our DFT code (192 atoms): 135 s on 32 vCPUs (AMD EPYC).", "r²SCAN relaxation of a bicrystal and its third vector, in our DFT code (192 atoms): 12 s on one H200.", "r²SCAN relaxation between two leads, in our DFT code, 2 runs (66 to 264 atoms): 130 to 229 s each on 32 vCPUs (AMD EPYC, Intel Xeon).", "r²SCAN transmission in our DFT code (392 atoms): 471 s on one H100.", "PBEsol transmission in our DFT code (392 atoms): 465 s on one H100.", "LAK transmission in our DFT code (392 atoms): 764 s on one H100.", "r²SCAN transmission in our DFT code, 2 runs (98 atoms): 711 to 1,299 s each on 32 vCPUs (AMD EPYC, Intel Xeon).", "PBEsol transmission in our DFT code, 2 runs (98 atoms): 476 to 1,982 s each on 32 vCPUs (Intel Xeon).", "LAK transmission in our DFT code, 2 runs (98 atoms): 1,517 to 2,014 s each on 32 vCPUs (Intel Xeon).", "r²SCAN relaxation of a bicrystal and its third vector, in our DFT code, 2 runs (48 atoms): 20 to 52 s each on 16 vCPUs (AMD EPYC, Intel Xeon)."]}